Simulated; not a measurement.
{"formula": "LiVO2", "space_group": "R-3m", "property": "relaxed structure and ground state", "method": {"name": "PBE", "program": "dft", "in_general": "The crystal is relaxed with density functional theory in a plane-wave PAW code, using PBE, a GGA functional, with spin. DFT starts from a learned potential's guess (PET-MAD or PET-OMat) where that lies near the starting structure, and from the starting structure too where the guess goes far. A few collinear magnetic orders are tried wherever a moment survives, and the relaxation keeps the starting symmetry unless such an order lowers it. All this is at 0 K, for perfectly ordered crystals, without zero-point energy, spin–orbit coupling, a Hubbard U or long-range dispersion forces.", "caveats": ["The ground state's runs didn't search the filling of the open d or f shell, so a state of lower energy, perhaps with a gap, may have been missed."]}, "caution": "Some of these results are doubtful; see the notes after them.", "values": {"volume_Å3_per_atom": 8.82, "density_g_per_cm3": 4.23, "formation_energy_eV_per_atom": -2.243, "band_gap_eV": 0.0, "magnetic_order": "antiferromagnetic", "net_spin_moment_μB_per_formula_unit": 0.0, "largest_atomic_spin_moment_μB": 1.23}, "structure": {"cell": {"a": 2.865, "c": 14.888}, "sites": [["Li", "3a", 0, 0, 0], ["V", "3b", 0, 0, 0.5], ["O", "6c", 0, 0, 0.2452]], "relaxed_in": "PBE", "starting_structure": "a calculated one from the Materials Project", "before_relaxation": {"space_group": "R-3m", "cell": {"a": 2.888, "c": 14.577}, "sites": [["Li", "3a", 0, 0, 0], ["V", "3b", 0, 0, 0.5], ["O", "6c", 0, 0, 0.2451]]}}, "notes_on_the_results": {"notes": ["Relaxed LiVO₂: space group R-3m, 4 atoms in the primitive cell, 8.82 Å³ per atom, 4.23 g/cm³", "Neighbours: Li has 6 O at 2.11 Å [LiO₆ octahedron, angles 85 to 95°]. V has 6 O at 2.03 Å [VO₆ octahedron]. O has 3 V at 2.03 Å and 3 Li at 2.11 Å. The shortest Li–Li distance is 2.86 Å, V–V 2.86 Å and Li–V 2.98 Å.", "Formation energy: −2.243 eV per atom, from bcc Li (space group Im-3m), bcc V (space group Im-3m) and O₂ molecules.", "Magnetism: antiferromagnetic, with no net moment. Spins are opposed in 2/3 of the V–V pairs at 2.86 Å. The spins form (110) layers 1.4 Å apart, two up and two down. The moments within atomic spheres, whose radii are about 0.4 of each atom's shortest bond and so grow with it, are V ±1.23 μB.", "This is the lowest state found from 14 collinear starts. On the structure relaxed from parallel spins, rougher runs with fewer k-points give the states these energies in meV per V, by the share of V–V pairs that are opposed: this order (2/3 at 2.90 Å, 1/3 at 5.01 Å and 1/3 at 5.21 Å), −91; 2/3 at 2.90 Å, 1/3 at 5.01 Å and 2/3 at 5.21 Å, −91; 2/3 at 2.90 Å, 1/3 at 5.01 Å and half at 5.21 Å, −89; 2/3 at 2.90 Å, 2/3 at 5.01 Å and half at 5.21 Å, −84; parallel, 0. With each relaxed and with the full k-points, this state lies 120 meV per V below parallel spins. The list leaves out further states, from −84 up.", "By our own fit to the orders' energies, the V–V pairs at 2.90 Å favour opposed spins, yet this order has 1/3 of them parallel. So a non-collinear order, which this search leaves out, is likely to be lower on the undistorted crystal, although this order's distortion can make up for that.", "This order strains the crystal by up to 0.8% and shifts atoms by up to 0.05 Å, which is averaged out in the structure above. Before that averaging, V has 6 O (2 at 1.99, 2 at 2.03 and 2 at 2.06 Å).", "Band gap (PBE): none, as the valence and conduction bands overlap, by at least 0.07 eV. The density of states at the Fermi level, averaged over about 0.1 eV, is 0.28 per eV per atom."]}, "run_times": {"this_calculation": ["PBE single point, 20 runs: from 3 s (4 atoms, 500 k-points, light settings) to 7 s (16 atoms, 128 k-points, spin-polarised, light settings) on 4 vCPUs (AMD EPYC), summing to 89 s.", "PBE single point, 5 runs (spin-polarised): from 6 s (16 atoms, 400 k-points, light settings) to 19 s (16 atoms, 1,728 k-points) on 16 vCPUs, summing to 60 s.", "PBE relaxation (4 atoms, 1,323 k-points, spin-polarised, 7 steps): 7 s on 4 vCPUs (AMD EPYC).", "PBE relaxation, 5 runs (spin-polarised): from 7 s (8 atoms, 490 k-points, 6 steps) to 19 s (8 atoms, 3,456 k-points, 4 steps) on 16 vCPUs, summing to 68 s.", "PBE single point with band energies, 2 runs (16 atoms, 1,728 k-points, spin-polarised): 31 s (bands at 449 k-points) and 72 s (bands at 29 k-points) on 16 vCPUs.", "Together these used 68 vCPU-minutes."]}}